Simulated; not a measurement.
{"series": "on amorphous InGaZnO₄ with 6.9 OH per nm²: first MCl₃ binds at O–H and loses Cl as HCl; and in this step H₂O replaces the grafted group's Cl with OH, releasing HCl", "what_changes": "the central atom M", "about": "These values are gathered from the members' own records, and the series may have further members that aren't given here. A pair of members is compared in the methods that have both. The methods disagree on it if two put it in opposite orders, each by more than any stated margin, and it's otherwise too close to tell if one is within that margin. Signs are counted likewise. A percentage is null where the mean size is within the margin. Agreement between methods doesn't show that they're right.", "quantities": [{"quantity": "the largest rise on the whole way from the reactants to the products, any desorption included, in eV", "methods_and_checks": ["Plane-wave PAW DFT on slabs in the DFT code, with no zero-point terms. A learned potential proposed the structures, r²SCAN+rVV10 converged them, and any other method is a single point on those. This sort of step missed our check against measurements. Against 4 measured apparent activation energies, of silanes with silica's OH and of water with Al–CH₃, with zero-point terms added, r²SCAN+rVV10 was off by 0.27 eV on average (31% of their mean size), and too low in 2. On the same structures the error was 0.26 eV (30%) in HSE06-D3(BJ), 0.28 eV (33%) in rev-vdW-DF2, 0.48 eV (56%) in RPBE. Of 5 differences over 0.3 eV between those cases, r²SCAN+rVV10 had the right sign in 3, and was off by 0.45 eV (55%) on average. One reference was measured in supercritical CO₂, and one is our slope through two measured rates. No barrier of a metal precursor, or on a nitride, was checked. As a rough test of energies, one molecule's ligand exchanges in r²SCAN+rVV10 released this share of a whole cycle's measured heat, which includes the film's condensation: 72% for Al₂O₃. RPBE has no dispersion term, so can put a state that dispersion binds, as it does a large adsorbed molecule, far too high. The methods' agreement is therefore also counted without it."], "members": [{"member": "Al", "note": "Its own record lists a doubt. It counts from the gas bound at another site. It lies at whichever site of one amorphous patch its own search chose, so a difference from another member can be that of their sites.", "r²SCAN+rVV10": 1.38, "HSE06-D3(BJ)": 1.31, "rev-vdW-DF2": 1.17, "RPBE": 0.89, "ωB97M-V": 1.33}, {"member": "B", "note": "Its own record lists a doubt. It counts from a metastable form of the surface, which other members may not. It counts from the gas bound at another site. It lies at whichever site of one amorphous patch its own search chose, so a difference from another member can be that of their sites.", "r²SCAN+rVV10": 1.12, "HSE06-D3(BJ)": 1.09, "rev-vdW-DF2": 0.9, "RPBE": 0.56, "ωB97M-V": 1.02}, {"member": "In", "note": "No saddle was found. Its own record lists a doubt. Its path starts with a bond already parted, so its barrier may be only a later part's. It lies at whichever site of one amorphous patch its own search chose, so a difference from another member can be that of their sites.", "r²SCAN+rVV10": 1.72, "HSE06-D3(BJ)": 1.71, "rev-vdW-DF2": 1.48, "RPBE": 0.87, "ωB97M-V": 1.65}], "agreement": {"margin": 0.03, "all methods but RPBE": {"on_each_member's_sign": {"agree": 3, "disagree": 0}, "on_each_pair's_order": {"agree": 3, "disagree": 0}}, "all methods": {"on_each_member's_sign": {"agree": 3, "disagree": 0}, "on_each_pair's_order": {"agree": 2, "disagree": 0, "too_close_to_tell": 1}}, "HSE06-D3(BJ) against r²SCAN+rVV10": {"on_each_member's_sign": {"agree": 3, "disagree": 0}, "on_each_pair's_order": {"agree": 3, "disagree": 0}, "mean_difference": -0.0367, "mean_absolute_difference_as_percent_of_the_mean_size": 2.6, "mean_absolute_difference_in_changes_between_members_as_percent_of_their_mean_size": 10.0}, "rev-vdW-DF2 against r²SCAN+rVV10": {"on_each_member's_sign": {"agree": 3, "disagree": 0}, "on_each_pair's_order": {"agree": 3, "disagree": 0}, "mean_difference": -0.223, "mean_absolute_difference_as_percent_of_the_mean_size": 15.9, "mean_absolute_difference_in_changes_between_members_as_percent_of_their_mean_size": 5.0}, "ωB97M-V against r²SCAN+rVV10": {"on_each_member's_sign": {"agree": 3, "disagree": 0}, "on_each_pair's_order": {"agree": 3, "disagree": 0}, "mean_difference": -0.0733, "mean_absolute_difference_as_percent_of_the_mean_size": 5.2, "mean_absolute_difference_in_changes_between_members_as_percent_of_their_mean_size": 8.3}, "RPBE against r²SCAN+rVV10": {"on_each_member's_sign": {"agree": 3, "disagree": 0}, "on_each_pair's_order": {"agree": 2, "disagree": 0, "too_close_to_tell": 1}, "mean_difference": -0.633, "mean_absolute_difference_as_percent_of_the_mean_size": 45.0, "mean_absolute_difference_in_changes_between_members_as_percent_of_their_mean_size": 60.0}}}, {"quantity": "the adsorption energy, in eV", "methods_and_checks": ["Plane-wave PAW DFT on slabs in the DFT code, with no zero-point terms. A learned potential proposed the structures, r²SCAN+rVV10 converged them, and any other method is a single point on those. This sort of step missed our check against measurements. Against 4 measured apparent activation energies, of silanes with silica's OH and of water with Al–CH₃, with zero-point terms added, r²SCAN+rVV10 was off by 0.27 eV on average (31% of their mean size), and too low in 2. On the same structures the error was 0.26 eV (30%) in HSE06-D3(BJ), 0.28 eV (33%) in rev-vdW-DF2, 0.48 eV (56%) in RPBE. Of 5 differences over 0.3 eV between those cases, r²SCAN+rVV10 had the right sign in 3, and was off by 0.45 eV (55%) on average. One reference was measured in supercritical CO₂, and one is our slope through two measured rates. No barrier of a metal precursor, or on a nitride, was checked. As a rough test of energies, one molecule's ligand exchanges in r²SCAN+rVV10 released this share of a whole cycle's measured heat, which includes the film's condensation: 72% for Al₂O₃. RPBE has no dispersion term, so can put a state that dispersion binds, as it does a large adsorbed molecule, far too high. The methods' agreement is therefore also counted without it."], "members": [{"member": "Al", "note": "Its own record lists a doubt. It lies at whichever site of one amorphous patch its own search chose, so a difference from another member can be that of their sites.", "r²SCAN+rVV10": -0.98, "HSE06-D3(BJ)": -0.84, "rev-vdW-DF2": -0.81, "RPBE": -0.3, "ωB97M-V": -0.94}, {"member": "B", "note": "Its own record lists a doubt. It counts from a metastable form of the surface, which other members may not. It lies at whichever site of one amorphous patch its own search chose, so a difference from another member can be that of their sites.", "r²SCAN+rVV10": -1.11, "HSE06-D3(BJ)": -0.99, "rev-vdW-DF2": -0.92, "RPBE": -0.35, "ωB97M-V": -1.02}, {"member": "In", "note": "Its own record lists a doubt. Its path starts with a bond already parted, so its barrier may be only a later part's. It lies at whichever site of one amorphous patch its own search chose, so a difference from another member can be that of their sites.", "r²SCAN+rVV10": -1.15, "HSE06-D3(BJ)": -1.03, "rev-vdW-DF2": -0.97, "RPBE": -0.49, "ωB97M-V": -1.03}], "agreement": {"margin": 0.03, "all methods but RPBE": {"on_each_member's_sign": {"agree": 3, "disagree": 0}, "on_each_pair's_order": {"agree": 2, "disagree": 0, "too_close_to_tell": 1}}, "all methods": {"on_each_member's_sign": {"agree": 3, "disagree": 0}, "on_each_pair's_order": {"agree": 2, "disagree": 0, "too_close_to_tell": 1}}, "HSE06-D3(BJ) against r²SCAN+rVV10": {"on_each_member's_sign": {"agree": 3, "disagree": 0}, "on_each_pair's_order": {"agree": 3, "disagree": 0}, "mean_difference": 0.127, "mean_absolute_difference_as_percent_of_the_mean_size": 11.7, "mean_absolute_difference_in_changes_between_members_as_percent_of_their_mean_size": 11.8}, "rev-vdW-DF2 against r²SCAN+rVV10": {"on_each_member's_sign": {"agree": 3, "disagree": 0}, "on_each_pair's_order": {"agree": 3, "disagree": 0}, "mean_difference": 0.18, "mean_absolute_difference_as_percent_of_the_mean_size": 16.7, "mean_absolute_difference_in_changes_between_members_as_percent_of_their_mean_size": 11.8}, "ωB97M-V against r²SCAN+rVV10": {"on_each_member's_sign": {"agree": 3, "disagree": 0}, "on_each_pair's_order": {"agree": 2, "disagree": 0, "too_close_to_tell": 1}, "mean_difference": 0.0833, "mean_absolute_difference_as_percent_of_the_mean_size": 7.7, "mean_absolute_difference_in_changes_between_members_as_percent_of_their_mean_size": 47.1}, "RPBE against r²SCAN+rVV10": {"on_each_member's_sign": {"agree": 3, "disagree": 0}, "on_each_pair's_order": {"agree": 3, "disagree": 0}, "mean_difference": 0.7, "mean_absolute_difference_as_percent_of_the_mean_size": 64.8, "mean_absolute_difference_in_changes_between_members_as_percent_of_their_mean_size": 58.8}}}, {"quantity": "the reaction energy, in eV", "methods_and_checks": ["Plane-wave PAW DFT on slabs in the DFT code, with no zero-point terms. A learned potential proposed the structures, r²SCAN+rVV10 converged them, and any other method is a single point on those. This sort of step missed our check against measurements. Against 4 measured apparent activation energies, of silanes with silica's OH and of water with Al–CH₃, with zero-point terms added, r²SCAN+rVV10 was off by 0.27 eV on average (31% of their mean size), and too low in 2. On the same structures the error was 0.26 eV (30%) in HSE06-D3(BJ), 0.28 eV (33%) in rev-vdW-DF2, 0.48 eV (56%) in RPBE. Of 5 differences over 0.3 eV between those cases, r²SCAN+rVV10 had the right sign in 3, and was off by 0.45 eV (55%) on average. One reference was measured in supercritical CO₂, and one is our slope through two measured rates. No barrier of a metal precursor, or on a nitride, was checked. As a rough test of energies, one molecule's ligand exchanges in r²SCAN+rVV10 released this share of a whole cycle's measured heat, which includes the film's condensation: 72% for Al₂O₃. RPBE has no dispersion term, so can put a state that dispersion binds, as it does a large adsorbed molecule, far too high. The methods' agreement is therefore also counted without it."], "members": [{"member": "Al", "note": "Its own record lists a doubt. It lies at whichever site of one amorphous patch its own search chose, so a difference from another member can be that of their sites.", "r²SCAN+rVV10": 0.24, "HSE06-D3(BJ)": 0.35, "rev-vdW-DF2": 0.25, "RPBE": 0.3, "ωB97M-V": 0.25}, {"member": "B", "note": "Its own record lists a doubt. It counts from a metastable form of the surface, which other members may not. It lies at whichever site of one amorphous patch its own search chose, so a difference from another member can be that of their sites.", "r²SCAN+rVV10": -0.34, "HSE06-D3(BJ)": -0.28, "rev-vdW-DF2": -0.35, "RPBE": -0.38, "ωB97M-V": -0.31}, {"member": "In", "note": "Its own record lists a doubt. Its path starts with a bond already parted, so its barrier may be only a later part's. It lies at whichever site of one amorphous patch its own search chose, so a difference from another member can be that of their sites.", "r²SCAN+rVV10": 0.57, "HSE06-D3(BJ)": 0.68, "rev-vdW-DF2": 0.51, "RPBE": 0.38, "ωB97M-V": 0.62}], "agreement": {"margin": 0.03, "all methods but RPBE": {"on_each_member's_sign": {"agree": 3, "disagree": 0}, "on_each_pair's_order": {"agree": 3, "disagree": 0}}, "all methods": {"on_each_member's_sign": {"agree": 3, "disagree": 0}, "on_each_pair's_order": {"agree": 3, "disagree": 0}}, "HSE06-D3(BJ) against r²SCAN+rVV10": {"on_each_member's_sign": {"agree": 3, "disagree": 0}, "on_each_pair's_order": {"agree": 3, "disagree": 0}, "mean_difference": 0.0933, "mean_absolute_difference_as_percent_of_the_mean_size": 24.3, "mean_absolute_difference_in_changes_between_members_as_percent_of_their_mean_size": 5.5}, "rev-vdW-DF2 against r²SCAN+rVV10": {"on_each_member's_sign": {"agree": 3, "disagree": 0}, "on_each_pair's_order": {"agree": 3, "disagree": 0}, "mean_difference": -0.02, "mean_absolute_difference_as_percent_of_the_mean_size": 7.0, "mean_absolute_difference_in_changes_between_members_as_percent_of_their_mean_size": 7.7}, "ωB97M-V against r²SCAN+rVV10": {"on_each_member's_sign": {"agree": 3, "disagree": 0}, "on_each_pair's_order": {"agree": 3, "disagree": 0}, "mean_difference": 0.03, "mean_absolute_difference_as_percent_of_the_mean_size": 7.8, "mean_absolute_difference_in_changes_between_members_as_percent_of_their_mean_size": 4.4}, "RPBE against r²SCAN+rVV10": {"on_each_member's_sign": {"agree": 3, "disagree": 0}, "on_each_pair's_order": {"agree": 3, "disagree": 0}, "mean_difference": -0.0567, "mean_absolute_difference_as_percent_of_the_mean_size": 25.2, "mean_absolute_difference_in_changes_between_members_as_percent_of_their_mean_size": 27.5}}}]}